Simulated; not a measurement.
{"fragment": "TiBr4", "formula": "TiBr4", "covered_by": "Cl*, 14 in the cell, or 10.3 a nm²", "face": "C54-TiSi₂(111)", "about": "Part of a network of reactions for the thermal atomic layer deposition of TiSi2 on itself. The slab was cut from the crystal at rev-vdW-DF2's lattice (a = 4.805, b = 8.267, c = 8.541 Å), and is 6.9 Å thick, with its lowest 42% of atoms held and Si outermost. In rev-vdW-DF2 it had the lowest surface energy of 26 endings of 9 low-index faces that aren't polar, each in its smallest cell, at chemical potentials midway between those of the film's equilibria with its two neighbouring solids. In rev-vdW-DF2's tests of this slab with Cl, CO and an adatom, a finer k-mesh than the energies' moved an energy of adsorption by up to 0.01 eV (1.1%), a wider cell (where the site was the same) by 0.006 eV (0.5%), and more held layers by 0.04 eV (3.5%), where the percentages are of those energies' mean size. The film is taken to be this form of the crystal, though it may grow in another, or be amorphous.", "method": "Plane-wave PAW DFT in our DFT code. rev-vdW-DF2 made the structures and vibrations, from starts that learned potentials proposed, and r²SCAN+rVV10, optB88-vdW and RPBE are single points on those structures. optB88-vdW is close kin to rev-vdW-DF2, so their agreement shows little. RPBE has no dispersion, so it binds large fragments too weakly, to the slab and to each other. A star marks what is adsorbed. Energies are electronic, with no zero-point energy unless they say so. PET-MAD ran with D3 dispersion. The slab is Ti24Si48, with its lowest 30 atoms held, in a cell of 1.36 nm² by 27.5 Å, with a dipole correction. Its k-mesh is 2×2 shifted for structures and 3×3 for energies, which are extrapolated from a Gaussian smearing of 0.2 eV. Each energy had a search for lower electronic states. rev-vdW-DF2's also tested for a magnet, and the other methods have spin only where it found one. In a bond or a structure the slab's atoms are marked (s) and the layer's (l), and z is from the slab's highest atom under the layer alone. Atoms count as bonded within 1.22 times the sum of their covalent radii plus 0.1 Å, and hollows of different stacking aren't told apart. Wavenumbers are with the slab held still, so by the reduced mass the stretch of a bond to one of its atoms is too low, by up to about half where that atom is much the lighter. The layer is held still too, so the stretch of a heavy atom's bond to one of its light atoms can be several times too low. The layer's copies are spectators, and whatever the equation names is added to them. Every structure has that same count, which stay whole on the slab but are arranged anew, and its energy is taken against the layer alone, as its own search arranged it, which needn't be the lowest way. What is added can squeeze the spectators into the rest of a small cell, which can cost more than on a wide face at this coverage. Only a metal atom that is added, bare or in a complex, may bond to spectators, and not if one of its ligands is their like. Any other bond to one counts as another species, and so as another step. Whether such a layer would form, or last at a process's temperature, isn't tested here.", "the_layer_alone_in_rev-vdW-DF2": {"copies_by_their_bonds": {"Cl to 1 Si and 1 Ti": 6, "Cl to 1 Si": 6, "Cl to 1 Si and 2 Ti": 2}, "it_rebuilds_the_face": "It moves atoms of the slab by up to about 1.6 Å."}, "known_errors": ["Against 9 binding energies of H, O and small molecules on Ru, Rh and Ir, derived from measurements, the mean absolute error was 0.33 eV (29% of the mean size) in rev-vdW-DF2, 0.49 (43%) in r²SCAN+rVV10, 0.33 (29%) in optB88-vdW and 0.29 (25%) in RPBE. In rev-vdW-DF2, all of them were too strong. RPBE's error is mostly that of NH₃ and two alkanes, which it binds too weakly or not at all. In rev-vdW-DF2, 7 differences between them of over 0.2 eV (0.61 on average) were 25% off, and 100% had the right sign. So rev-vdW-DF2 missed our pass mark (0.2 eV and 25%, with differences under 50% off and 85% right in sign). Trends between faces are barely tested. No measured case had a halogen, a precursor or a large ligand, or was on Mo or a compound.", "In all 26 whole reactions that were checked against tabulated enthalpies (of metal halides, carbonyls and RuO₄), all four methods put the way from the gaseous precursor to the film too far uphill, by a mean 1.6 to 1.9 eV a molecule (47% to 57% of the mean size). Their spread doesn't show this error, and how it's shared among the steps is unknown.", "That check is of clean faces. Among spectators only two values were checked, water's binding among O on Ru and CO's barrier to burning among O on Rh (with 0.44 of a layer, against the measured 0.5), and the mean absolute error was 0.18 eV (20% of the mean size) in rev-vdW-DF2, 0.33 (37%) in r²SCAN+rVV10, 0.18 (21%) in optB88-vdW and 0.27 (30%) in RPBE. These are too few for a pass.", "A lower arrangement may exist. A fragment that is no step's reactant has seldom had such a start.", "Of 161 random states and tops on covered faces, a search twice as long from another seed found one lower by over 0.1 eV for 29 (18%), by 1.12 eV at most, and only a higher one for 25. It found one for 1 of the 2 that had none.", "In 14 random cases with no spin in the narrower cells, VASP's r²SCAN+rVV10 gave the saddles' heights over their two ends within 0.008 eV of this program's on average (1.0% of their mean size), and 0.04 eV at worst."], "search": "The learned potential PET-MAD relaxed 56 starts, and then 48 changes to the lowest. The starts brought the free molecule down onto the layer or into a hole in it, or took its poses from the clean face, so a lower form may lie behind a barrier. Some were set aside, as one of the slab's atoms left its site (17 starts); a spectator rose out of contact with the slab (6 starts). Another learned potential relaxed the lowest again. DFT relaxed 4 of the proposed structures.", "reaction": "TiBr4(g) → TiBr4*", "its_energy_eV": {"covered": {"rev-vdW-DF2": -0.4, "r²SCAN+rVV10": -0.43, "optB88-vdW": -0.56, "RPBE": 0.22, "range": "0.78 eV, 194% of their mean size (0.16 eV without RPBE)", "signs": "differ, but only by RPBE's"}, "clean": {"rev-vdW-DF2": -0.99, "r²SCAN+rVV10": -0.97, "optB88-vdW": -0.98, "RPBE": 0.54}}, "rise_from_the_clean_face_eV": {"rev-vdW-DF2": 0.59, "r²SCAN+rVV10": 0.54, "optB88-vdW": 0.42, "RPBE": -0.32, "range": "0.91 eV, 195% of their mean size (0.17 eV without RPBE)", "signs": "differ, but only by RPBE's"}, "in_rev-vdW-DF2": {"bonded": "it lies clear of the slab", "bonded_on_the_clean_face": "Ti to 2 Si and 1 Ti; Br to 1 Ti (×2)", "bonds_to_the_slab_Å": "none, and the nearest contact is 4.93 Å", "own_bonds_Å": {"Ti1–Br2": 2.33, "Ti1–Br3": 2.33, "Ti1–Br4": 2.33, "Ti1–Br5": 2.33}, "bader_charge_e": 0.02, "bader_charges_e": {"Ti1": 1.75, "Br2": -0.43, "Br3": -0.43, "Br4": -0.43, "Br5": -0.43}, "work_function_eV": {"the_layer_alone": 5.46, "with_it": 5.45}, "wavenumbers_cm-1": "7 11 16 20 24 25 69 71 84 86 88 223 377 379 383", "to_the_nearest_spectators_Å": ["Br5–Cl(l) 3.65", "Br4–Cl(l) 3.69", "Br2–Cl(l) 3.73"], "structure_Å": "Ti1 0.00 0.00 4.96; Br2 1.80 -1.46 5.20; Br3 -0.73 0.69 7.06; Br4 0.67 1.87 3.73; Br5 -1.76 -1.07 3.85; Cl(l) -3.11 -0.58 0.50; Cl(l) 2.67 1.49 0.66; Cl(l) 1.27 -1.89 1.53"}, "notes": ["TiBr4* is bound differently on the clean face (Ti to 2 Si and 1 Ti; Br to 1 Ti (×2)), so the two faces' values are of unlike states."], "doubts": ["Some of these results are doubtful; see the notes after them."], "notes_on_the_results": {"doubts": ["TiBr4*, with the layer, moves an atom of the slab by about 2.14 Å, so it doesn't simply lie on the face as that was cut.", "On PET-MAD 8 of 56 starts of TiBr4* broke up, so it may split where it reaches the slab, as most of those starts put it in a ready hole in the layer. Its state is only the lowest that stayed whole.", "In rev-vdW-DF2 1 of 5 starts of TiBr4* on the clean face didn't stay as they were. The lowest of those became TiBr3* + Br*, 0.01 eV below the given state, which may be short-lived."]}, "run_times": ["a search for a fragment's layers with the learned potential PET-MAD (96 atoms): 2,036 s on 16 vCPUs (AMD EPYC).", "anneals by molecular dynamics, and relaxations with a learned potential, and not DFT (86 atoms): 77 s on one shared H100.", "relaxations with a learned potential, and not DFT, 2 runs (86 to 91 atoms): 1 to 2 s each on one shared H100.", "rev-vdW-DF2 relaxation of a slab in our DFT code, 9 runs (86 to 91 atoms): 74 to 431 s each on 16 vCPUs (AMD EPYC, Intel Xeon).", "rev-vdW-DF2 single point on a slab in our DFT code, with a search for lower electronic states, 6 runs (86 to 91 atoms): 20 to 368 s each on 16 vCPUs (AMD EPYC, Intel Xeon).", "a search for a fragment's poses with the learned potential PET-MAD (77 atoms): 675 s on 16 vCPUs (AMD EPYC).", "a search for a fragment's poses among spectators with the learned potential PET-MAD (91 atoms): 708 s on 16 vCPUs (Intel Xeon).", "r²SCAN+rVV10 single point on a slab in our DFT code, with a search for lower electronic states, 3 runs (86 to 91 atoms): 132 to 217 s each on 16 vCPUs (AMD EPYC).", "optB88-vdW single point on a slab in our DFT code, with a search for lower electronic states, 3 runs (86 to 91 atoms): 48 to 130 s each on 16 vCPUs (AMD EPYC, Intel Xeon).", "RPBE single point on a slab in our DFT code, with a search for lower electronic states, 3 runs (86 to 91 atoms): 45 to 86 s each on 16 vCPUs (Intel Xeon).", "rev-vdW-DF2 force constants of an adsorbate by finite differences in our DFT code (91 atoms): 569 s on 16 vCPUs (AMD EPYC)."]}